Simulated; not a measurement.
{"formula": "CuZnS2", "space_group": "P-4m2", "property": "electric field gradients and quadrupole couplings", "method": {"name": "r²SCAN", "program": "dft", "known_error": "In our tests on 74 crystals, none a known magnet or with a U, 83 quadrupole couplings lay typically 10% from the measured ones, but small ones can be far off, and in four salts with nearly degenerate d orbitals Fe's Mössbauer splittings were mostly 1.6 to 3 times too large."}, "notes": ["The gradients are for atoms at rest. Vzz is the tensor's principal value of largest size. A coupling is the size of eQVzz/h, for the isotope's tabulated quadrupole moment Q (Stone, IAEA, INDC(NDS)-0833, 2021)."], "caution": "Some of these results are doubtful; see the notes after them.", "values": {"sites": {"Cu": {"Vzz_1e21_V_per_m2": 1.84, "asymmetry": 0.0, "Vzz_axis": "along c", "isotope": "63Cu", "quadrupole_coupling_size_MHz": 9.77, "highest_NQR_line_MHz": 4.88}, "Zn": {"Vzz_1e21_V_per_m2": -0.85, "asymmetry": 0.0, "isotope": "67Zn", "quadrupole_coupling_size_MHz": 2.52, "highest_NQR_line_MHz": 0.756}, "S": {"Vzz_1e21_V_per_m2": 1.82, "asymmetry": 0.07, "isotope": "33S", "quadrupole_coupling_size_MHz": 3.06, "highest_NQR_line_MHz": 1.53}}}, "structure": {"cell": {"a": 3.688, "c": 5.407}, "sites": [["Cu", "1a", 0, 0, 0], ["Zn", "1c", 0.5, 0.5, 0.5], ["S", "2g", 0, 0.5, 0.2423]], "relaxed_in": "r²SCAN", "starting_structure": "a calculated one from the Alexandria database"}, "ground_state": {"method": "r²SCAN", "program": "dft", "energy_above_hull_meV_per_atom": 64, "magnetic_order": "ferromagnetic", "kind_of_order_is_decided_in_this_method": false}, "notes_on_the_results": {"notes": ["The run for the nuclei lost most of the crystal's weak moments, so its values aren't those of the magnetic state.", "By Löwdin's projections, Cu's d orbitals hold 9.60 electrons, and dxy + dx²−y² − (dxz + dyz)/2 − dz² is +0.07, with z along the axis of Vzz. These counts move charge from anions to cations, so they compare only between sites with like neighbours, and to about 0.03 electron. A positive imbalance makes Vzz more positive, but uneven p orbitals, which aren't counted, often outweigh it.", "At Zn and S, a coarser mesh of k-points may change the gradient by up to a quarter, or by 0.04 × 10²¹ V/m² where it is small.", "The remaining notes are on the crystal's structure and ground state.", "Another structure of this formula, one from Alexandria in space group R3m, lies 17 meV per atom below the crystal.", "The magnetic order is undecided, since the lowest states are too close to rank with confidence. DFT often gives a metal weak moments that the real one lacks, so this one's may not be real."]}, "run_times": {"this_property": ["r²SCAN single point with electric field gradients, 2 runs (4 atoms, spin-polarised): 31 s (5,120 k-points) and 82 s (13,552 k-points) on 16 vCPUs (AMD EPYC).", "r²SCAN single point (4 atoms, 2,916 k-points, spin-polarised): 3.5 min on 4 vCPUs (Intel Xeon).", "Together these used 44 vCPU-minutes."]}}